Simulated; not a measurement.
{"formula": "AlV4S8", "space_group": "F-43m", "property": "relaxed structure and ground state", "method": {"name": "PBEsol", "program": "dft", "in_general": "The crystal is relaxed with density functional theory in a plane-wave PAW code, using PBEsol, a GGA functional, with spin. DFT starts from a learned potential's guess (PET-MAD or PET-OMat) where that lies near the starting structure, and from the starting structure too where the guess goes far. A few collinear magnetic orders are tried wherever a moment survives, and the relaxation keeps the starting symmetry unless such an order lowers it. All this is at 0 K, for perfectly ordered crystals, without zero-point energy, spin–orbit coupling, a Hubbard U or long-range dispersion forces."}, "values": {"volume_Å3_per_atom": 16.52, "density_g_per_cm3": 3.77, "formation_energy_eV_per_atom": -1.061, "band_gap_eV": 0.0, "magnetic_order": "none"}, "structure": {"cell": {"a": 9.507}, "sites": [["Al", "4a", 0, 0, 0], ["V", "16e", 0.3961, 0.3961, 0.3961], ["S", "16e", 0.1367, 0.1367, 0.1367], ["S", "16e", 0.6305, 0.6305, 0.6305]], "relaxed_in": "PBEsol", "starting_structure": "a calculated one from the Materials Project", "before_relaxation": {"space_group": "F-43m", "cell": {"a": 9.713}, "sites": [["Al", "4a", 0, 0, 0], ["V", "16e", 0.3944, 0.3944, 0.3944], ["S", "16e", 0.1354, 0.1354, 0.1354], ["S", "16e", 0.6293, 0.6293, 0.6293]]}}, "notes_on_the_results": {"notes": ["Relaxed AlV₄S₈: space group F-43m, 13 atoms in the primitive cell, 16.52 Å³ per atom, 3.77 g/cm³", "Neighbours: Al has 4 S at 2.25 Å [AlS₄ tetrahedron]. V has 6 S (3 at 2.26 and 3 at 2.51 Å) and 3 V at 2.79 Å [VS₆ octahedron, uneven bonds, angles 75 to 102°]. S1 has 1 Al at 2.25 Å and 3 V at 2.51 Å. S2 has 3 V at 2.26 Å.", "Formation energy: −1.061 eV per atom, from fcc Al (space group Fm-3m), bcc V (space group Im-3m) and orthorhombic S₈ (space group Fddd).", "Magnetism: no moments. Weak ones appear on a coarse mesh of k-points, but not on the finest.", "Band gap (PBEsol): none, so it is a metal. The density of states at the Fermi level, averaged over about 0.1 eV, is 0.64 per eV per atom."]}, "run_times": {"this_calculation": ["PBEsol single point, 8 runs (13 atoms): from 7 s (6×6×6 k-mesh, light settings) to 34 s (6×6×6 k-mesh, spin-polarised, light settings) on 4 vCPUs, summing to 2.4 min.", "PBEsol single point, 3 runs (26 atoms, 108 k-points, spin-polarised, light settings): 8 to 19 s each on 16 vCPUs, summing to 37 s.", "PBEsol relaxation, 2 runs (13 atoms, 6×6×6 k-mesh, spin-polarised, 6 steps): 8 to 54 s each on 16 vCPUs.", "PBEsol single point with band energies (13 atoms, 6×6×6 k-mesh, bands at 45 k-points): 16 s on 4 vCPUs (AMD EPYC).", "Together these used 37 vCPU-minutes."]}}